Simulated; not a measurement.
{"property": "core-level binding energies and their shifts (XPS)", "surface": "bare β-Si₃N₄(0001)", "species": "PH3 (phosphine), adsorbed whole. Its P is bonded to 1 Si of the surface.", "structure_from": "r²SCAN+rVV10 in our DFT code relaxed it, after a search with a learned potential. It's the lowest structure found in which the adsorbate stays whole, but the search also met a lower product of a reaction. In that functional it lies at -1.86 eV from the clean slab and the free adsorbate.", "series": ["Core levels after adsorption of the hydrides of Si, P, S and Cl on bare β-Si₃N₄(0001), changing the element", "Core levels after adsorption of the hydrides of group 15 on bare β-Si₃N₄(0001), changing the element", "Core levels after adsorption of PH3 on β-Si₃N₄(0001), changing how the surface is ended"], "slab": "The slab was cut from the bulk crystal, with five atomic planes. Its lowest layers are held at the bulk's places, and their cut bonds are capped with H. Its top was annealed with the learned potential PET-MAD-S 1.6, and r²SCAN+rVV10 then chose among several forms. Here its cell has 45 Si, 60 N, 21 H and P in all, on 1.50 nm², which makes 0.67 of the added species per nm². This is the cleaved face, whose threefold Si and twofold N atoms have states in the gap. The crystal's own narrow channels run straight through the slab, to its held back. The clean face is metastable, as a rearranged form of a slab of 123 atoms lies about 1.5 eV lower in r²SCAN+rVV10.", "definition": "A binding energy is the energy that takes one electron out of that atom's core shell, with the other electrons relaxed and the nuclei held, as in the main line of an X-ray photoelectron spectrum (XPS). It counts from the clean face's vacuum level, with the substrate's own lines held where they are on the clean face, as spectra are aligned in practice. A measured spectrum counts from the sample's Fermi level, and so lies several eV lower, so it's the distances between the lines here, the substrate's included, that compare with one. A shift is this line less the other, so that a positive one is a higher binding energy. Its initial-state part is the change in the depth of the shell's Kohn–Sham level without a hole, and its final-state part is the rest, which is negative where the hole is better screened. Satellites, multiplets and vibrations are left out.", "method": "Plane-wave PAW DFT in VASP 6.6.1, in r²SCAN, HSE06 and PBEsol, all on that one structure, with a cutoff of 450 eV, real-space projectors, Gaussian smearing of 0.05 eV, the Γ point, and the Coulomb kernel cut off across the vacuum. The PAW files are Si_GW, N_GW, H and P_GW. Each energy is the difference of two self-consistent total energies, with and without the hole (ΔSCF). The hole is spherical and has no spin, and the rest of the core is frozen. The runs have no spin. The electron leaves the slab. Our own classical correction turns the thin slab, with a hole in every cell, into a thick solid with one hole. It treats the hole as a charge in a layered dielectric (after Komsa and Pasquarello, Phys. Rev. Lett. 110, 095505, 2013), whose permittivity is the slab's own answer to a field in r²SCAN. With a hole the bands' fillings are held, with few or no empty bands, so VASP's warnings of too few bands and of their order are expected. The energy is minimised until a step gains under 3 meV, or for at most 16 steps (twice, if those still gain over 30), in PBEsol from the ground state's orbitals, and then in each other functional from the last one's. That aims at the state which grows out of the ground state, though where the hole pulls an empty level down, electrons can drift into it. Charges are Bader's, from critic2, and count the hole's own. They're only a rough guide to a shift, since a hole makes its atom's basin swell, and the border between two atoms of one element moves easily. So a species' gain of Bader electrons overstates what the hole draws from the slab, most of all where its atom is bonded to the surface. A bond here is a distance within about 0.4 Å of the sum of two covalent radii.", "scale": "The calculation gives only differences, so each functional is made to match one measured line of each element, which no shift depends on: P 2p3/2 at 137.04 eV in PH3 gas (our estimate from the 136.87 eV of Perry et al., 1974, on a later calibration); Si 2p3/2 at 107.1 eV in SiH4 gas (our estimate from the 107.3 eV that Ozaki et al., 2016 give for Si 2p, which we take for the doublet's centre); N 1s at 405.52 eV in NH3 gas (as given by Jana and Herbert, 2023).", "known_errors": "Our lab check was on OH, water and small molecules on oxides, half of them on TiO₂. r²SCAN missed 14 measured shifts between two lines of one element in one sample by 0.30 eV on average, or 11% of their mean size (HSE06 by 0.31 eV and PBEsol by 0.29 eV), and by 1.1 at most, and had the right sign in 14 of the 14 of 0.2 eV or more. It missed 4 distances between lines of unlike elements by 0.34 eV on average, or 0.16% (HSE06 by 0.26 eV and PBEsol by 0.53 eV), and by 0.5 at most. That met our own marks. It had no case like this one, with such a species on this sort of substrate, so these values' errors may be larger. On the molecules by which we chose the PAW files, r²SCAN's shifts differed on average from those of all-electron PySCF, whose whole core relaxes, by 0.25 eV for P (7%; 6 molecules; 0.10 eV in the final-state part alone), 0.18 eV for Si (7%; 6 molecules; 0.11 eV in the final-state part alone) and 0.04 eV for N (1%; 8 molecules; 0.02 eV in the final-state part alone). In tests on a few insulators and semiconductors, a line moved by 0.03 eV on average and 0.16 at most with the holes twice as far apart, at the same coverage (21 holes, in PBEsol); by 0.03 eV on average and 0.10 at most with a thicker slab (9 holes, in PBEsol); by 0.01 eV on average and 0.08 at most with a finer k-mesh (15 holes, in PBEsol); by 0.03 eV on average and 0.13 at most with a cutoff of 600 eV and exact projectors (9 holes, in r²SCAN). Between our thin slabs of one compound, the distance of the substrate's own lines from each other varies by up to about 0.4 eV (0.7 in SrTiO₃). No shift of a surface species from a free molecule was checked against measurements, and such a one also has the error of the face's vacuum level. The lines are for this coverage, and include the field of the species in the other cells. In three PBEsol tests outside metals, a quarter of the coverage moved a line by 0.14 to 0.37 eV, or 14 to 27% of the species' change to the vacuum level. A line also depends on its structure: bonds 0.02 Å shorter moved one molecule's Hf 4f by 0.22 eV.", "substrate": {"about": "Its own lines are of a hole on one atom near the clean slab's middle, which is only 3 Å under its outermost atoms, moved by their initial-state shifts to the mean of that element's atoms there.", "binding_energy_eV": {"Si 2p3/2": {"r²SCAN": 106.81, "HSE06": 106.81, "PBEsol": 106.73}, "N 1s": {"r²SCAN": 402.64, "HSE06": 402.66, "PBEsol": 402.81}}, "standard_deviation_of_those_atoms'_levels_in_r²SCAN_eV": {"Si": 0.15, "N": 0.25}, "electronic_permittivity_in_the_slab's_middle_in_r²SCAN": 4.3, "change_of_the_vacuum_level_from_the_clean_face's_in_r²SCAN_eV": -0.69}, "lines": [{"line": "P 2p3/2", "atom": "P1", "which_is": "P in PH3, bonded to 3 H, and to Si of the surface", "atoms_like_it_with_itself": 1, "bond_lengths_ang": {"H": [1.39, 1.4, 1.41], "surface Si": [2.33]}, "height_over_the_clean_face's_outermost_heavy_atom_ang": 1.5, "binding_energy_eV": {"r²SCAN": 137.58, "HSE06": 137.64, "PBEsol": 137.44}, "shifts": [{"from": "free PH3's P bonded to 3 H", "eV": {"r²SCAN": 0.54, "HSE06": 0.6, "PBEsol": 0.4}, "initial-state_part_in_r²SCAN_eV": 2.47, "final-state_part_in_r²SCAN_eV": -1.93}], "in_r²SCAN": {"bader_charge_without_and_with_the_hole_e": [1.41, 0.12], "species'_gain_of_bader_electrons_with_the_hole": 0.34, "correction_for_the_hole's_images_already_included_eV": 2.06}}, {"line": "Si 2p3/2", "atom": "Si2", "which_is": "surface Si bonded to 3 N, and to P of the species", "atoms_like_it_with_itself": 1, "bond_lengths_ang": {"N": [1.62, 1.73, 1.81], "species P": [2.33]}, "height_over_the_clean_face's_outermost_heavy_atom_ang": -0.3, "binding_energy_eV": {"r²SCAN": 106.74, "HSE06": 106.8, "PBEsol": 106.69}, "shifts": [{"from": "the substrate's own line", "eV": {"r²SCAN": -0.07, "HSE06": -0.01, "PBEsol": -0.04}, "initial-state_part_in_r²SCAN_eV": 0.03, "final-state_part_in_r²SCAN_eV": -0.1}], "in_r²SCAN": {"bader_charge_without_and_with_the_hole_e": [2.93, 2.52], "correction_for_the_hole's_images_already_included_eV": 1.86}}], "agreement_of_the_functionals": {"shifts_whose_sign_they_agree_on": 1, "shifts_whose_sign_they_disagree_on": 0, "other_shifts_within_0.1_eV_of_zero_in_one_or_more": 1, "their_mean_span": "0.13 eV, or 41% of the shifts' mean size"}, "clean_face's_top_atoms'_binding_energies_in_r²SCAN_eV": ["Si bonded to 3 N, 0.5 Å deep: 107.24", "Si bonded to 4 N, 1.6 Å deep: 106.64"], "structure": {"about": "In Å, with z along the outward normal. The atoms with lines are numbered, and the rest of the species and the slab's nearest atoms follow.", "cell_ang": [[13.158, 0.0, 0.0], [-6.579, 11.395, 0.0], [0.0, 0.0, 20.0]], "atoms": ["P1 0.00 0.00 0.00", "Si2 1.45 0.24 -1.80", "H 0.74 -0.66 1.01", "H -0.34 1.20 0.64", "H -1.16 -0.77 -0.07", "N 2.36 1.58 -1.73", "N 0.46 0.08 -3.22", "N 2.43 -1.25 -1.53", "N -1.70 1.14 -1.74", "N 0.00 -2.67 -1.72", "Si 2.90 2.32 -3.11", "Si 1.41 0.15 -4.67", "Si 1.59 -2.68 -1.98", "Si -1.25 0.31 -3.16", "Si 4.08 -1.28 -1.99", "N -1.96 -1.26 -3.16", "N 2.40 1.56 -4.65", "N 2.43 -1.27 -4.65", "N 4.56 -0.23 -3.23"]}, "run_times": ["the ground state of a slab in VASP, in PBEsol and then r²SCAN and then HSE06, with its answer to a field (127 atoms): 1,088 s on 16 vCPUs (AMD EPYC).", "a core hole of a slab in VASP, in PBEsol and then r²SCAN and then HSE06, 2 runs (127 atoms): 615 to 734 s each on 16 vCPUs (AMD EPYC)."]}